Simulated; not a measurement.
{"formula": "KBaAsS3", "space_group": "P2_1/c", "property": "refractive index and optical absorption", "method": {"name": "r²SCAN+rVV10 by independent particles, moved to HSE06's gap, without excitons, local fields, phonons or spin–orbit coupling", "program": "dft", "known_error": "In our tests on 54 crystals with direct gaps over 1.2 eV, it missed the refractive index measured below the gap by 3% on average, while Abbe numbers were about a quarter too high, and absorption near the edge was often only half the measured."}, "notes": ["The onsets share the error of HSE06's gap. In our tests on 150 semiconductors to which it gave 1 to 4 eV, HSE06 missed the measured gap by 0.3 eV on average, and was up to about 1 eV too narrow in ionic ones.", "Coordinates of k are in the reciprocal axes of the conventional cell.", "The remaining notes are on the crystal's structure and ground state.", "The gap in r²SCAN+rVV10 is typically 20 to 30% too narrow, by our tests."], "structure": {"cell": {"a": 8.872, "b": 8.87, "c": 8.946, "beta": 107.76}, "sites": [["K", "4e", 0.0957, 0.0963, 0.207], ["Ba", "4e", 0.4223, 0.7179, 0.4663], ["As", "4e", 0.2537, 0.0374, 0.6416], ["S", "4e", 0.1482, 0.694, 0.1031], ["S", "4e", 0.2245, 0.0959, 0.8748], ["S", "4e", 0.4768, 0.012, 0.2777]], "relaxed_in": "r²SCAN+rVV10", "starting_structure": "a guess, made by putting other elements into another crystal's structure, and relaxing or resizing it with learned potentials"}, "values": {"refractive_index_at_long_wavelengths": 2.19, "electronic_permittivity": 4.78, "refractive_index_at_589_nm": 2.3, "refractive_index_at_589_nm_by_polarisation": {"nearly perpendicular to the ab plane": 2.26, "along b": 2.29, "at 3° from a": 2.35}, "birefringence_at_long_wavelengths": 0.08, "birefringence_at_589_nm": 0.094, "abbe_number": 13, "onset_of_direct_absorption_at_1_per_μm_eV": 3.12, "onset_above_band_gap_eV": 0.13, "onset_of_direct_absorption_at_10_per_μm_eV": 3.84, "direct_absorption_at_589_nm_per_μm": 0, "efficiency_of_an_ideal_solar_cell_0.5_μm_thick_by_direct_absorption_percent": 3.3}, "ground_state": {"method": "r²SCAN+rVV10", "program": "dft", "energy_above_hull_meV_per_atom": 0, "magnetic_order": "none"}, "notes_on_the_results": {"notes": ["Every transition is moved up by 0.61 eV, which makes the least direct gap 3.05 eV, as in HSE06. The band gap in HSE06 is 2.99 eV, and without phonons nothing is absorbed between the two.", "The transition across r²SCAN+rVV10's least direct gap, at a point near k = (0.3, 0.11, 0.17), is weak: its Kane energy 2|p|²/m is 0.06 eV, as a mean over polarisations. The first transition at that point whose mean Kane energy is 1 eV or more lies 1.67 eV higher.", "Some polarisation reaches 1 per μm at 3.09 eV, and at 3.50 eV all of them do, a spread of 0.41 eV. The first polarisation lies at 45° from c and the last at 28° from a, 89° apart.", "Up to 10 eV, the mean ε₂, smoothed by 0.1 eV, has peaks of 4.4 at 4.7 eV and 9.1 at 7.3 eV.", "Sunlight (AM1.5G) offers 1.9 mA/cm² above the band gap of 2.99 eV, of which a film 500 nm thick on a mirror, with no reflection at its front, absorbs 1.4 by direct transitions. With only the radiative loss of a perfect absorber with that gap, a film's efficiency would be 3.3%."]}, "run_times": {"this_property": ["HSE06 single point with band energies (24 atoms, 20 k-points, bands at 8 k-points): 45 s on 32 vCPUs (Intel Xeon).", "r²SCAN+rVV10 single point with independent-particle optics (24 atoms, 30 k-points, 243 bands, k·p interpolation between the k-points): 28 s on 16 vCPUs (AMD EPYC).", "r²SCAN+rVV10 single point with independent-particle optics (24 atoms, 30 k-points, 1 k-point for the optics, 64 empty bands): 27 s on 16 vCPUs (Intel Xeon).", "Together these used 39 vCPU-minutes."]}}